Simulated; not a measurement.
{"formula": "CaPt2Ga2", "space_group": "I4/mmm", "property": "orbital make-up of the electronic states", "method": {"name": "r²SCAN, with Löwdin's projections of the states", "program": "our DFT code", "known_error": "In our tests on 61 crystals, our DFT code and VASP agreed within 0.05 eV on a centre and 1 point on a share nine times in ten, but another choice of orbitals often changes a share by 10 to 60% of itself, and typically moves a centre by 0.1 eV, or by 0.3 for an early metal's d and 0.7 for a metal's p."}, "notes": ["Our DFT code projects the states on free atoms' orbitals, made orthogonal by Löwdin's method, and our own script averages over energy, so counts and shares are approximate.", "A shell's centre is the mean energy of the middle 80% of its filled states, over all its element's atoms, and its marks are the means around their 10% and 90% points. Its count includes its share of the bonds, so a formally empty shell has one too.", "Energies are from the Fermi level, and states are counted down to −12 eV, or −17 for Ga 4s and Ga 4p. A shell may have gaps between its marks, so its centre is a mean and needn't be a level. Weight in a distant band can pull a mark far out, and the centre too.", "Densities of states are of both spins, and are converged to about 5%, except beside narrow peaks and in dips. Those at the Fermi level are averaged over about 0.1 eV, so beside a steep edge they take in its tail.", "The rest of the states lies in shells that aren't named, such as most elements' outer s, or in no orbital, as between the atoms. Most metals' empty p shells aren't projected on, so their neighbours' counts and shares take in part of that weight.", "The empty d shell of Ca is projected on for the shares, and not for the counts.", "The d shell of Ca is wide enough to take in part of the neighbours' states, so its weight at the Fermi level can be too high.", "These states are calculated without spin–orbit coupling, which would split Pt 5d."], "structure": {"cell": {"a": 4.125, "c": 10.803}, "sites": [["Ca", "2a", 0, 0, 0], ["Pt", "4d", 0, 0.5, 0.25], ["Ga", "4e", 0, 0, 0.3825]], "relaxed_in": "r²SCAN", "starting_structure": "a calculated one from the Open Quantum Materials Database"}, "values": {"filled_shells": {"Pt 5d": {"electrons_per_atom": 9.0, "centre_eV": -3.8, "lower_mark_eV": -5.8, "upper_mark_eV": -2.2}, "Ga 4s": {"electrons_per_atom": 1.3, "centre_eV": -7.14, "lower_mark_eV": -9.4, "upper_mark_eV": -1.7}, "Ga 4p": {"electrons_per_atom": 2.5, "centre_eV": -3.49, "lower_mark_eV": -6.9, "upper_mark_eV": -0.6}}, "states_at_the_fermi_level_per_eV_per_atom": 0.33, "mean_states_per_eV_per_atom_in_ranges_from_the_fermi_level": {"−1.5 to 0 eV": 0.33, "−0.3 to 0 eV": 0.3, "0 to 0.3 eV": 0.38, "0 to 1.5 eV": 0.46}, "shares_at_the_fermi_level_percent": {"Ga 4p": 40, "Pt 5d": 25, "Ca 3d": 18, "Ga 4s": 5, "the rest": 11}, "states_at_the_fermi_level_per_eV_per_atom_of_its_element": {"Ca 3d": 0.3, "Pt 5d": 0.21, "Ga 4s": 0.04, "Ga 4p": 0.33}}, "ground_state": {"method": "r²SCAN", "program": "our DFT code", "energy_above_hull_meV_per_atom": 66, "magnetic_order": "none"}, "notes_on_the_results": {"notes": ["Within 1.5 eV of the Fermi level the density of states, per eV and atom and averaged over about 0.1 eV, is highest (0.57) at −0.95 eV. Within 1.5 eV of the Fermi level it is lowest (0.21) at −1.40 eV.", "The remaining notes are on the crystal's structure and ground state.", "The crystal lies 66 meV per atom above another structure of this formula, one from OQMD in space group P4/nmm."]}, "run_times": {"this_property": ["Our DFT code, r²SCAN single point with density of states, 2 runs (5 atoms, 9×9×9 k-mesh, 17×17×17 k-mesh for the density of states): 42 s each on 4 vCPUs (Intel Xeon).", "Of these, the runs added for the analysis of the shells (methods run: r²SCAN) used 2.8 vCPU-minutes.", "Of these, the runs added for the analysis of the Fermi level (methods run: r²SCAN) used 2.8 vCPU-minutes.", "A calculation may also rest on runs that weren't added for it."]}}